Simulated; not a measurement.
{"formula": "Rb2Pb3Cl8", "space_group": "C2/m", "property": "refractive index and optical absorption", "method": {"name": "r²SCAN+rVV10 by independent particles, moved to HSE06's gap, without excitons, local fields, phonons or spin–orbit coupling", "program": "dft", "known_error": "In our tests on 54 crystals with direct gaps over 1.2 eV, it missed the refractive index measured below the gap by 3% on average, while Abbe numbers were about a quarter too high, and absorption near the edge was often only half the measured."}, "notes": ["If p, d or f levels of Pb form a band edge, spin–orbit coupling mixes them, which can brighten a weak or forbidden transition, though not one that parity forbids, and can shrink the spread between polarisations.", "The onsets share the error of HSE06's gap. In our tests on ten halides of Tl or Pb, HSE06 without spin–orbit coupling missed the measured gap by 0.3 eV on average, either way.", "In our tests on five halides of Tl or Pb, HSE06's gap with the coupling was 0.4 to 1.0 eV narrower than the measured one.", "Coordinates of k are in the reciprocal axes of the conventional cell.", "The remaining notes are on the crystal's structure and ground state.", "Without spin–orbit coupling, the gap in r²SCAN+rVV10 of a halide of Tl or Pb is typically about 10% too narrow.", "With spin–orbit coupling a gap in r²SCAN+rVV10 is usually too narrow, so it needn't be nearer the real one than the gap without."], "caution": "Some of these results are doubtful; see the notes after them.", "structure": {"cell": {"a": 15.668, "b": 8.597, "c": 7.344, "beta": 109.2}, "sites": [["Rb", "4i", 0.2691, 0, 0.8354], ["Pb", "2a", 0, 0, 0], ["Pb", "4h", 0, 0.2599, 0.5], ["Cl", "4i", 0.1083, 0, 0.4079], ["Cl", "4i", 0.3852, 0, 0.5422], ["Cl", "8j", 0.1107, 0.2287, 0.8985]], "relaxed_in": "r²SCAN+rVV10", "starting_structure": "a calculated one from the Alexandria database"}, "values": {"refractive_index_at_long_wavelengths": 1.79, "electronic_permittivity": 3.21, "refractive_index_at_589_nm": 1.84, "refractive_index_at_589_nm_by_polarisation": {"at 4° from a": 1.82, "nearly perpendicular to the ab plane": 1.84, "along b": 1.85}, "birefringence_at_long_wavelengths": 0.023, "birefringence_at_589_nm": 0.027, "abbe_number": 24, "onset_of_direct_absorption_at_1_per_μm_eV": 4.72, "onset_above_band_gap_eV": 0.36, "onset_of_direct_absorption_at_10_per_μm_eV": 5.28, "direct_absorption_at_589_nm_per_μm": 0, "efficiency_of_an_ideal_solar_cell_0.5_μm_thick_by_direct_absorption_percent": 0.0}, "ground_state": {"method": "r²SCAN+rVV10", "program": "dft", "energy_above_hull_meV_per_atom": 73, "magnetic_order": "none"}, "notes_on_the_results": {"notes": ["Every transition is moved up by 0.59 eV, which makes the least direct gap 4.43 eV, as in HSE06. The band gap in HSE06 is 4.36 eV, and without phonons nothing is absorbed between the two.", "The transition across r²SCAN+rVV10's least direct gap, at the zone-boundary point k = (1, 0, 0), is weak: its Kane energy 2|p|²/m is 0.06 eV, as a mean over polarisations. That is summed over the 2 transitions within about 0.03 eV of the lowest. The first transition at that point whose mean Kane energy is 1 eV or more lies 1.23 eV higher.", "Some polarisation reaches 1 per μm at 4.67 eV, and at 5.05 eV all of them do, a spread of 0.38 eV. The first polarisation lies perpendicular to the bc plane and the last along b, 90° apart.", "Up to 11 eV, the mean ε₂, smoothed by 0.1 eV, has peaks of 8.1 at 6.6 eV and 4.5 at 7.6 eV.", "Spin–orbit coupling, which is left out, narrows the least direct gap by 0.46 eV, and may move the onsets by as much."]}, "run_times": {"this_property": ["HSE06 single point with band energies (13 atoms, 16 k-points, bands at 5 k-points): 17 s on 16 vCPUs (Intel Xeon).", "r²SCAN+rVV10 single point with independent-particle optics (13 atoms, 48 k-points, 24-point k-mesh for the optics, 138 bands, k·p interpolation between the k-points): 2.3 min on 4 vCPUs (Intel Xeon).", "r²SCAN+rVV10 single point with independent-particle optics (13 atoms, 48 k-points, 1 k-point for the optics, 37 empty bands): 64 s on 4 vCPUs (Intel Xeon).", "Together these used 18 vCPU-minutes."]}}